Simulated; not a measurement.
{"formula": "Pr3OsI3", "space_group": "P2_1/m", "property": "band gap under pressure", "method": {"name": "r²SCAN+rVV10, from cells of slightly less and more volume with the shape and atoms relaxed, at 0 K", "program": "our DFT code", "known_error": "In our tests of r²SCAN on nine mostly stiff crystals without moments, the gap's dE/d ln V was on average 1.0 eV from the measured one and its dE/dP 7 meV per GPa, though a soft crystal's error per GPa can be many times that; none of those tests used our PAW files with 4f in the core."}, "notes": ["With 4f held in the core, the band edges are those of the other electrons, and the real crystal may have a 4f level between them.", "The slopes leave out spin–orbit coupling, which can change them.", "The remaining notes are on the crystal's structure and ground state.", "Pr is calculated as trivalent, with its 4f electrons held in the core, so their moment and levels are left out. Its PAW file is pslibrary's, regenerated with an added f projector that was set by agreement with VASP.", "The ground state's values with spin–orbit coupling are our DFT code's without it, plus the changes that VASP finds in r²SCAN, since our DFT code can't add it with our PAW files that hold 4f electrons in the core."], "caution": "Some of these results are doubtful; see the notes after them.", "values": {"gap_slope_with_pressure_meV_per_GPa": -94.7, "gap_slope_with_log_volume_eV": 2.57, "least_direct_gap_slope_with_log_volume_eV": 0.33, "hydrostatic_bulk_modulus_GPa": 27.1}, "structure": {"cell": {"a": 9.177, "b": 4.334, "c": 12.517, "beta": 93.31}, "sites": [["Pr", "2e", 0.1012, 0.25, 0.3867], ["Pr", "2e", 0.1163, 0.25, 0.8343], ["Pr", "2e", 0.6913, 0.25, 0.3811], ["Os", "2e", 0.1066, 0.25, 0.6193], ["I", "2e", 0.1405, 0.25, 0.1161], ["I", "2e", 0.6023, 0.25, 0.6365], ["I", "2e", 0.6272, 0.25, 0.1211]], "relaxed_in": "r²SCAN+rVV10", "starting_structure": "a calculated one from the Materials Project"}, "ground_state": {"method": "r²SCAN+rVV10", "program": "our DFT code", "energy_above_hull_meV_per_atom": 0, "band_gap_eV": 0.2, "band_gap_with_spin_orbit_eV": 0.2, "magnetic_order_without_4f_moments": "none"}, "notes_on_the_results": {"notes": ["With 1% less and more volume (steps of 0.01 in ln V), and the shape and atoms relaxed, the pressure changes by +0.28 and −0.26 GPa, which is a bulk modulus of 27.1 GPa. Each 1% of volume changes a by 0.44%, b by 0.21% and c by 0.34%, and the angles too.", "The r²SCAN+rVV10 gap changes by −27 meV when squeezed and by +25 meV when stretched, so dE/d ln V is 2.57 eV and dE/dP is −94.7 meV per GPa.", "The least direct gap changes by −3 meV when squeezed and by +3 meV when stretched, so its dE/d ln V is 0.33 eV and its dE/dP is −12.3 meV per GPa.", "A slope of under 1 eV in the volume is within the method's error, so even its sign is unsure.", "The remaining notes are on the crystal's structure and ground state.", "Learned potentials relaxed some other structures of this formula and put them higher, and DFT didn't calculate them, so one may still be lower.", "The ground state's band edges weren't searched for again with spin–orbit coupling, so its gap with that may be too wide.", "In r²SCAN+rVV10, a gap as narrow as this crystal's is often half the real one, or less."]}, "run_times": {"this_property": ["Our DFT code, r²SCAN+rVV10 relaxation in a fixed cell, 7 runs (14 atoms, 72 k-points): from 18 s (1 step) to 46 s (5 steps) on 16 vCPUs (AMD EPYC), summing to 4.0 min.", "Our DFT code, r²SCAN+rVV10 single point with band energies, 3 runs (14 atoms, 48 k-points): from 23 s to 37 s (both of those: bands at 98 k-points) on 16 vCPUs (AMD EPYC), summing to 86 s.", "Together these used 86 vCPU-minutes."]}}